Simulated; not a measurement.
{"formula": "Y2Se3", "space_group": "C2/m", "property": "effective masses", "method": {"name": "r²SCAN+rVV10 without spin–orbit coupling or phonons, as the bare bands' conductivity masses, averaged over each edge's carriers at 300 K", "program": "The DFT code and BoltzTraP2 26.3.1", "known_error": "In our tests against HSE06 with spin–orbit coupling, r²SCAN's mean masses were 8% off for the electrons of 12 semiconductors and 13% off for the holes of nine, which were mostly too light."}, "notes": ["A carrier's mass is the harmonic mean over directions.", "The distance to the next band is the least at one k-point, among the states within 0.1 eV of the edge.", "Coordinates of k are in the reciprocal axes of the conventional cell.", "The remaining notes are on the crystal's structure and ground state.", "The gap in r²SCAN+rVV10 is typically 20 to 30% too narrow, by our tests."], "structure": {"cell": {"a": 7.066, "b": 12.226, "c": 6.989, "beta": 109.53}, "sites": [["Y", "2a", 0, 0, 0], ["Y", "2d", 0, 0.5, 0.5], ["Y", "4g", 0, 0.3316, 0], ["Se", "4i", 0.2584, 0, 0.7535], ["Se", "8j", 0.2491, 0.3364, 0.7547]], "relaxed_in": "r²SCAN+rVV10", "starting_structure": "a calculated one from the Alexandria database"}, "values": {"electron_mass_mₑ": 0.41, "electron_masses_by_direction_mₑ": {"along [101]": 0.32, "along b": 0.35, "along [10−1]": 0.75}, "electron_density_of_states_mass_mₑ": 0.66, "effective_density_of_conduction_states_at_300_K_per_cm3": 1.4e+19, "conduction_bottom_at": "zone-boundary point k = (0, 1, 0)", "distance_to_the_next_conduction_band_eV": 0.66, "hole_mass_mₑ": 0.73, "hole_masses_by_direction_mₑ": {"normal to the ab plane": 0.42, "along a": 1.1, "along b": 1.2}, "hole_density_of_states_mass_mₑ": 0.86, "effective_density_of_valence_states_at_300_K_per_cm3": 2e+19, "valence_top_at": "Γ", "distance_to_the_next_valence_band_eV": 0.0}, "ground_state": {"method": "r²SCAN+rVV10", "program": "dft", "energy_above_hull_meV_per_atom": 0, "magnetic_order": "none"}, "run_times": {"this_property": ["r²SCAN+rVV10 single point with band energies, 6 runs (10 atoms, 36 k-points): from 9 s (bands at 64 k-points) to 19 s (bands at 294 k-points) on 16 vCPUs (AMD EPYC), summing to 90 s.", "BoltzTraP2, band interpolation and Boltzmann transport (10 atoms, 5 bands, 703 irreducible k-points): 24 s on 4 vCPUs (Intel Xeon).", "Together these used 26 vCPU-minutes."]}}